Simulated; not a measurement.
{"formula": "LaAl5", "space_group": "P6/mmm", "property": "electric field gradients and quadrupole couplings", "method": {"name": "r²SCAN", "program": "dft", "known_error": "In our tests on 74 crystals, 83 quadrupole couplings of various elements lay typically 10% from the measured ones, and within 25% four times in five, though small ones can be far off."}, "notes": ["The gradients are for atoms at rest. Vzz is the tensor's principal value of largest size. A coupling is the size of eQVzz/h, for the isotope's tabulated quadrupole moment Q (Stone, IAEA, INDC(NDS)-0833, 2021). A site's number counts its element's sites in the structure's order."], "caution": "Some of these results are doubtful; see the notes after them.", "structure": {"cell": {"a": 5.653, "c": 4.332}, "sites": [["La", "1a", 0, 0, 0], ["Al", "2c", "1/3", "2/3", 0], ["Al", "3g", 0.5, 0, 0.5]], "relaxed_in": "r²SCAN", "starting_structure": "a calculated one from the Alexandria database"}, "values": {"sites": {"La": {"Vzz_1e21_V_per_m2": 3.86, "asymmetry": 0.0, "isotope": "139La", "quadrupole_coupling_size_MHz": 19.2, "highest_NQR_line_MHz": 4.12}, "Al1": {"Vzz_1e21_V_per_m2": -0.87, "asymmetry": 0.0, "Vzz_axis": "along c", "isotope": "27Al", "quadrupole_coupling_size_MHz": 3.09, "highest_NQR_line_MHz": 0.928}, "Al2": {"Vzz_1e21_V_per_m2": -0.15, "asymmetry": 0.14, "Vzz_axis": "at right angles to c", "isotope": "27Al", "quadrupole_coupling_size_MHz": 0.518, "highest_NQR_line_MHz": 0.155}}}, "ground_state": {"method": "r²SCAN", "program": "dft", "energy_above_hull_meV_per_atom": 36, "magnetic_order": "none"}, "notes_on_the_results": {"notes": ["At Al2, a coarser mesh of k-points changes the gradient by 13%.", "By Löwdin's projections, Al1's p orbital along the axis of Vzz holds 0.72 electrons, and the two across it 0.71 each on average; Al2's p orbital along the axis of Vzz holds 0.79 electrons, and the two across it 0.69 each on average. These counts move charge from anions to cations, so they compare only between sites with like neighbours, and to about 0.03 electron. In our tests an imbalance of under 0.2 electron followed the gradient poorly.", "At La, a coarser mesh of k-points may change the gradient by up to a quarter, or by 0.04 × 10²¹ V/m² where it is small."]}, "run_times": {"this_property": ["r²SCAN single point with electric field gradients (6 atoms, 4,275 k-points): 5 s on 16 vCPUs (AMD EPYC).", "r²SCAN single point with electric field gradients (6 atoms, 1,815 k-points): 9 s on 4 vCPUs (AMD EPYC).", "r²SCAN single point (6 atoms, 972 k-points): 8 s on 4 vCPUs (AMD EPYC).", "Together these used 2.5 vCPU-minutes."]}}